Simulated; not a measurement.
{"film": "amorphous In–Ga–Zn oxide (In:Ga:Zn = 1:4:1)", "defect": "an oxygen vacancy", "method": "Plane-wave PAW DFT in VASP 6.6.1, with the potentials In_d, Ga_d_GW, Zn, O and H, at 450 eV, in a periodic amorphous cell of about 72 metal atoms, made self-consistent at the one k-point (¼, ¼, ¼). Each run begins with a rough one in PBEsol, which in a charged cell gives a BRMIX warning, as it starts from neutral atoms. Every run is a single point at a structure that r²SCAN relaxed in our DFT code, in a cell that a learned potential had quenched. A defect's structure is a minimum from a search about one site. It needn't be the lowest there, nor its charge the stable one. The cell has one defect for about 100 O, and a uniform background cancels any charge. Its O are matched to the perfect film's by the least movement, which also names any vacant site, and a distance from the defect is from the nearest of that site and its H. r²SCAN and LAK are meta-GGAs, and HSE06 is a screened hybrid. A shift is a core electron's binding energy, as XPS sees it, less its element's mean in the perfect cell. An initial-state shift has no hole, and is that of the depth of r²SCAN's 1s level, for the metals too. A shift with the hole comes from the cost in total energy of taking an electron from one atom's O 1s, In 3d, Ga 2p or Zn 2p shell and out of the cell, while the valence electrons relax, without spin, and the atoms and the other core electrons are held. That cost less the 1s level's depth is set against its mean over eight O, or two atoms of that metal, drawn at random from the perfect cell, and the difference is added to the initial-state shift. A defect's cell is aligned with the perfect one on the levels of the half of the atoms that lie furthest from the defect. The atoms described are any hydroxyl's O, the nearest metal to any H on metal and, where electrons are trapped, the nearby metal or pair of metals whose spheres gain most s electrons in r²SCAN. Beside an H, those must also match the metals that hold the electrons in our DFT code. If that leaves no O or no metal, the most changed one is added, which is that within 4 Å whose 1s level the defect moves most, up or down. In, Ga and Zn count as bonded to O within 2.65, 2.35 and 2.5 Å, and to H within 2.45, 2.2 and 2.25, and H to O within 1.3.", "film's_making": "The film is modelled by 8 cubic, periodic and stoichiometric cells of 174 atoms, with no surface and no hydrogen of their own. A learned potential cooled each from a melt, at 10 K/ps from 1,900 to 700 K, at no pressure. r²SCAN relaxed the cells to zero pressure, though a cube keeps a shear stress of about 1 GPa, and aged them: it put a vacancy (neutral, and +2) or a proton at each O, or a hydride beside each metal atom, relaxed, undid that and relaxed again, and kept any form that was over 0.04 eV lower with no O–O or metal–metal bond. A wider search can still find lower ones. A sputtered or ALD film isn't made so, and its structure may differ.", "known_errors": "An initial-state shift can have the wrong sign beside a defect: in our first 450 or so defects, r²SCAN's hole added 0.4 to 1.0 eV at a hydroxyl, and took 0.3 to 1.0 eV from a metal with trapped electrons, 0.2 ± 0.1 from a hydride's metal and 0.1 ± 0.2 from an O beside a vacancy. Beside a charged defect that was alone, with no free carriers, the shifts would be roughly 0.2 eV higher for each positive charge and lower for each negative one, which can be 100% of them, and that isn't added. The few drawn atoms leave the zero of the shifts with a hole unsure by about 0.04 eV, or 8% of a shift of 0.5 eV. In five defects' cells, a cutoff of 600 eV or four k-points moved r²SCAN's shifts by at most 0.01 eV, or 2% of their mean size. Between gases, such shifts were within about 5% of those of PySCF with all electrons, though each metal had only two or three gases. No larger cell was tried, and no second code has repeated a film.", "lab_check": "Against hydroxyls' measured O 1s shifts in eight crystalline hydroxides and oxyhydroxides, r²SCAN's were 14% (0.16 eV) off on average, mostly too small, which passes our bar of 25%. LAK's and HSE06's were 12% off. In amorphous InGaZnO₄, ZnGa₂O₄ and ZnAl₂O₄, seven separations of O 1s from a metal's line, less the same in that metal's own oxide, were 92% (0.23 eV) off in r²SCAN, which misses that bar, though the sources themselves scatter by 0.1 to 0.3 eV. The shifts of metal–metal bonds in GaSe and InSe had the right sign and were 33% too small, but are too few for a test. No shift at a vacancy or a hydride was checked.", "series": "XPS shifts: oxygen vacancies in amorphous In–Ga–Zn oxide (In:Ga:Zn = 1:4:1)", "cell": {"name": "cell 7, site 170", "atoms_with_no_defect": "In12 Ga48 Zn12 O102", "side_Å": 12.89, "film's_density_g/cm³": 5.53}, "charge": "0", "metals_about_the_vacant_site_in_the_perfect_film": "Ga2Zn", "atoms_within_4_Å_of_the_defect_or_described_below,_by_their_numbers_in_this_cell,_xyz_in_Å": "the vacant site: 0.00 0.00 0.00; Ga 22: -1.03 1.11 0.23; Ga 27: 1.31 0.50 -0.70; Zn 67: -0.23 -2.00 0.90; O 158: 1.17 -1.13 2.01; O 149: -1.63 -2.24 -0.51; O 79: -2.78 0.52 -0.17; O 148: 0.89 0.89 -2.56; O 115: 2.77 -0.78 -0.59; O 116: -1.34 1.77 1.96; O 155: -1.48 2.44 -1.05; O 87: 2.45 2.01 -0.68; O 103: 0.99 -3.31 0.02; O 130: 0.41 -2.01 -2.80; Zn 68: -0.98 1.75 -3.00; Zn 66: -3.43 -1.19 -0.25; In 7: 2.75 -2.17 1.07; Ga 49: -1.24 -2.64 -2.34; O 108: -1.27 -3.00 2.17; Zn 60: -0.14 3.34 2.06; Ga 45: 0.80 -0.91 3.79; O 160: -1.06 -0.63 3.80", "atoms": [{"line": "O 1s of atom 158", "is": "the most changed O within 4 Å", "neighbours_(and_how_many_O_each_metal_has)": "Ga at 1.84 Å (4 O), Zn at 1.99 Å (4 O), In at 2.11 Å (6 O)", "from_the_defect_Å": 2.58, "in_the_perfect_film": "Ga at 1.80 Å (4 O), In at 2.07 Å (6 O), Zn at 2.09 Å (5 O)", "moved_from_there_Å": 0.2, "initial-state_shift_in_r²SCAN_eV": -0.15, "of_which_the_change_from_the_perfect_film_eV": 0.62, "shift_with_the_hole_eV": {"r²SCAN": -0.32, "LAK": -0.32, "HSE06": -0.34}}, {"line": "Ga 2p of atom 27", "is": "a metal with a share of the trapped electrons", "neighbours": "O at 1.89, 1.95 and 1.95 Å; nearest metal Ga at 2.59 Å", "from_the_defect_Å": 1.56, "in_the_perfect_film": "O at 1.82, 1.85, 1.88 and 1.88 Å; nearest metal In at 3.06 Å", "moved_from_there_Å": 0.3, "s_electrons_gained_in_r²SCAN": 0.09, "initial-state_shift_in_r²SCAN_eV": 0.42, "of_which_the_change_from_the_perfect_film_eV": 0.3, "shift_with_the_hole_eV": {"r²SCAN": -0.05, "LAK": -0.05, "HSE06": -0.05}}, {"line": "Ga 2p of atom 22", "is": "a metal with a share of the trapped electrons", "neighbours": "O at 1.87, 1.89 and 1.90 Å; nearest metal Ga at 2.59 Å", "from_the_defect_Å": 1.54, "in_the_perfect_film": "O at 1.83, 1.83, 1.85 and 1.85 Å; nearest metal Ga at 2.88 Å", "moved_from_there_Å": 0.35, "s_electrons_gained_in_r²SCAN": 0.07, "initial-state_shift_in_r²SCAN_eV": 0.14, "of_which_the_change_from_the_perfect_film_eV": 0.34, "shift_with_the_hole_eV": {"r²SCAN": -0.31, "LAK": -0.34, "HSE06": -0.33}}], "other_atoms_within_4_Å": {"columns": "the atom (and its neighbours), its distance from the defect in Å, its initial-state shift in r²SCAN, and the change in that from the perfect film, in eV", "rows": ["Zn 67 (4 O, was 5 O) 2.21 0.19 0.73", "O 149 (Ga2Zn2) 2.82 0.38 0.31", "O 79 (Ga2Zn) 2.83 -0.09 -0.10", "O 148 (In2GaZn) 2.86 0.29 0.04", "O 115 (In2Ga2) 2.94 0.51 -0.13", "O 116 (Ga2Zn) 2.96 -0.04 -0.12", "O 155 (Ga3Zn) 3.04 -0.26 -0.13", "O 87 (InGa2) 3.24 0.12 0.02", "O 103 (In2GaZn) 3.45 -0.40 0.11", "O 130 (In2Ga) 3.48 0.29 0.06", "Zn 68 (5 O) 3.61 0.18 -0.01", "Zn 66 (4 O) 3.64 0.23 0.01", "In 7 (6 O) 3.66 -0.17 0.15", "Ga 49 (4 O) 3.74 0.41 0.09", "O 108 (GaZn2) 3.91 -0.54 0.12", "Zn 60 (4 O) 3.93 -0.23 0.05", "Ga 45 (4 O) 3.98 -0.08 0.20", "O 160 (Ga2Zn) 4.00 -0.08 0.08"]}, "initial-state_shifts_in_r²SCAN_of_the_cell's_101_O": {"mean_change_from_the_perfect_film_of_the_12_within_4_Å_eV": 0.07, "greatest_eV": {"here": 1.23, "at_the_same_sites_in_the_perfect_film": 1.22}, "number_over_+0.8_eV": {"here": 3, "at_the_same_sites_in_the_perfect_film": 3}}, "mean_seconds_for_one_hole_on_16_vCPUs,_with_the_last_two_starting_from_r²SCAN's_orbitals": {"the start in PBEsol": 323, "r²SCAN": 493, "LAK": 483, "HSE06": 2848}, "run_times": ["r²SCAN ground state, with core levels and field gradients, in VASP, 2 runs (173 to 174 atoms): 881 to 1,008 s each on 16 vCPUs (AMD EPYC).", "single points with a core hole in r²SCAN, then LAK, then HSE06, in VASP, 3 runs (173 atoms): 3,522 to 4,920 s each on 16 vCPUs (AMD EPYC, Intel Xeon).", "LAK ground state, with core levels and field gradients, in VASP (173 atoms): 807 s on 16 vCPUs (AMD EPYC).", "HSE06 ground state, with core levels and field gradients, in VASP (173 atoms): 3,244 s on 16 vCPUs (AMD EPYC)."]}